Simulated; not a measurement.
{"formula": "Mg3N2", "space_group": "Ia-3", "property": "Bader charges", "method": {"name": "r²SCAN, with Bader's analysis of the density", "program": "our DFT code", "known_error": "In our tests on over 100 crystals, our DFT code's and VASP's mean charges of an element differed by 0.01 e in the median, and by about 0.3 e at most, in perchlorates, where our DFT code's match a calculation with all the electrons."}, "notes": ["A Bader charge is not an oxidation state: in a salt it's usually smaller, and in an alloy it also counts how the atoms share the space.", "Our own script averages the atoms' charges, and gives any maximum of the density on a bond between two like atoms of a non-metal or metalloid to those atoms.", "The remaining notes are on the crystal's structure and ground state.", "The gap in r²SCAN is typically 20 to 30% too narrow, by our tests."], "structure": {"cell": {"a": 9.932}, "sites": [["Mg", "48e", 0.0978, 0.139, 0.6322], ["N", "8a", 0, 0, 0], ["N", "24d", 0.2808, 0, 0.25]], "relaxed_in": "r²SCAN", "starting_structure": "a calculated one from the Materials Project"}, "values": {"mean_charges_e": {"Mg": 1.66, "N": -2.5}, "mean_basin_volumes_Å3": {"Mg": 5.4, "N": 22.6}}, "ground_state": {"method": "r²SCAN", "program": "our DFT code", "energy_above_hull_meV_per_atom": 0, "magnetic_order": "none"}, "run_times": {"this_property": ["Our DFT code, r²SCAN single point with Bader charges (40 atoms, 5×5×5 k-mesh): 11 s on 16 vCPUs (Intel Xeon)."]}}